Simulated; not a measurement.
{"formula": "BaCrSn2F8", "space_group": "P-1", "property": "band gap", "method": {"name": "HSE06, without phonons or spin–orbit coupling, but for the values that name the coupling", "program": "dft", "known_error": "In our tests on 44 magnetic insulators of 3d metals, HSE06 missed the measured gap, mostly an edge of absorption, by 0.7 eV on average, and was usually too wide."}, "notes": ["Whether the gap is direct is judged in the zone of the magnetic cell, which is twice as large as the crystal's primitive cell and folds its bands.", "Excitations within a partly filled d shell can absorb light far below this gap.", "That is with the moments along c, and is only an estimate, since a magnet's band edges may be other states in the two methods.", "The remaining notes are on the crystal's structure and ground state.", "r²SCAN+U+rVV10 can choose the wrong magnetic order, or give one to a crystal that really has none."], "caution": "The crystal's structure or ground state is in some doubt; see the notes after the results.", "values": {"band_gap_eV": 3.55, "gap_type": "direct", "least_direct_gap_eV": 3.55, "band_gap_with_spin_orbit_eV": 3.54, "sizes_of_the_largest_moments_within_atomic_spheres_μB": {"Cr": 3.0}}, "structure": {"cell": {"a": 4.199, "b": 6.333, "c": 7.556, "alpha": 79.88, "beta": 68.04, "gamma": 87.25}, "sites": [["Ba", "1a", 0, 0, 0], ["Cr", "1b", 0, 0, 0.5], ["Sn", "2i", 0.3545, 0.4952, 0.2651], ["F", "2i", 0.2227, 0.8522, 0.6679], ["F", "2i", 0.1153, 0.404, 0.8117], ["F", "2i", 0.2984, 0.8655, 0.2792], ["F", "2i", 0.5243, 0.7009, -0.0297]], "relaxed_in": "r²SCAN+U+rVV10 (U = 1 eV on Cr)", "starting_structure": "a calculated one from the Alexandria database"}, "ground_state": {"method": "r²SCAN+U+rVV10", "program": "dft", "energy_above_hull_meV_per_atom": 72, "band_gap_eV": 2.68, "band_gap_with_spin_orbit_eV": 2.67, "magnetic_order": "antiferromagnetic"}, "notes_on_the_results": {"notes": ["The gap with spin–orbit coupling is HSE06's, less the 0.01 eV that the coupling takes from the gap in r²SCAN+U+rVV10 on this structure.", "The remaining notes are on the crystal's structure and ground state.", "The crystal's relaxation moved far from the starting structure.", "The crystal's strongest bonds, judged by their lengths, formed layers before its relaxation, and now form a three-dimensional network."]}, "run_times": {"this_property": ["HSE06 single point with band energies (24 atoms, 24 k-points, bands at 4 k-points, spin-polarised): 64 s on 16 vCPUs (AMD EPYC)."]}}